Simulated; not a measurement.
{"formula": "Ag2Zn3Al3", "space_group": "C2/m", "property": "electric field gradients and quadrupole couplings", "method": {"name": "r²SCAN", "program": "dft", "known_error": "In our tests on 74 crystals, 83 quadrupole couplings of various elements lay typically 10% from the measured ones, and within 25% four times in five, though small ones can be far off."}, "notes": ["The gradients are for atoms at rest. Vzz is the tensor's principal value of largest size. A coupling is the size of eQVzz/h, for the isotope's tabulated quadrupole moment Q (Stone, IAEA, INDC(NDS)-0833, 2021). A site's number counts its element's sites in the structure's order."], "caution": "Some of these results are doubtful; see the notes after them.", "structure": {"cell": {"a": 11.823, "b": 4.776, "c": 5.023, "beta": 115.59}, "sites": [["Ag", "4i", 0.2504, 0, 0.1962], ["Zn", "2a", 0, 0, 0], ["Zn", "4i", 0.1204, 0, 0.5713], ["Al", "2d", 0, 0.5, 0.5], ["Al", "4i", 0.3741, 0, 0.8407]], "relaxed_in": "r²SCAN", "starting_structure": "a calculated one from the Alexandria database"}, "values": {"sites": {"Ag": {"Vzz_1e21_V_per_m2": -4.13, "asymmetry": 0.38}, "Zn1": {"Vzz_1e21_V_per_m2": -5.24, "asymmetry": 0.66, "isotope": "67Zn", "quadrupole_coupling_size_MHz": 15.5, "highest_NQR_line_MHz": 4.33}, "Zn2": {"Vzz_1e21_V_per_m2": -3.54, "asymmetry": 0.45, "isotope": "67Zn", "quadrupole_coupling_size_MHz": 10.4, "highest_NQR_line_MHz": 3.02}, "Al1": {"Vzz_1e21_V_per_m2": -2.21, "asymmetry": 0.05, "Vzz_axis": "at 22° to its shortest bond (to Ag)", "isotope": "27Al", "quadrupole_coupling_size_MHz": 7.84, "highest_NQR_line_MHz": 2.35}, "Al2": {"Vzz_1e21_V_per_m2": -1.81, "asymmetry": 0.25, "Vzz_axis": "at 18° to its shortest bond (to Zn)", "isotope": "27Al", "quadrupole_coupling_size_MHz": 6.41, "highest_NQR_line_MHz": 1.9}}}, "ground_state": {"method": "r²SCAN", "program": "dft", "energy_above_hull_meV_per_atom": 74, "magnetic_order": "none"}, "notes_on_the_results": {"notes": ["By Löwdin's projections, Al1's p orbital along the axis of Vzz holds 0.99 electrons, and the two across it 0.89 each on average; Al2's p orbital along the axis of Vzz holds 0.98 electrons, and the two across it 0.91 each on average. These counts move charge from anions to cations, so they compare only between sites with like neighbours, and to about 0.03 electron. In our tests an imbalance of under 0.2 electron followed the gradient poorly.", "At Ag, Zn1 and Zn2, a coarser mesh of k-points may change the gradient by up to a quarter, or by 0.04 × 10²¹ V/m² where it is small."]}, "run_times": {"this_property": ["r²SCAN single point with electric field gradients, 2 runs (8 atoms): 12 s (1,620 k-points) and 18 s (3,072 k-points) on 16 vCPUs.", "r²SCAN single point (8 atoms, 768 k-points): 10 s on 16 vCPUs (AMD EPYC).", "Together these used 11 vCPU-minutes."]}}